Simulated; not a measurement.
{"property": "binding energies and charge levels of a defect pair", "host": "zinc-blende GaAs", "formula": "GaAs", "space_group": "F-43m", "defect": "O on a site of As next to Te on a site of As", "symbol": "O_As–Te_As", "method": "The defects' values and the gaps are calculated by DFT, and not measured. The main ones are the hybrid HSE06's, with r²SCAN's beside them where those were obtained. The program is the DFT code, a plane-wave PAW code, at 420 eV, with one mean-value k-point in each supercell. In every functional the cell is held at r²SCAN's lattice, and the host's sites and the distances between them are r²SCAN's. At each charge r²SCAN relaxed many starts in the small cell (sites, bonds made or broken, spins and random moves), and the best of those in the main cell. HSE06 then relaxed the best few at the charges that might be stable, with further starts where a carrier might settle on one atom. In the main cell the lowest states' energies add r²SCAN's change from that k-point to a 2×2×2 mesh. Charged cells have Kumagai and Oba's correction (Phys. Rev. B 89, 195205), by our own code, with the static permittivity. Band edges are the perfect crystal's in the same functional, a hybrid's from a coarse mesh plus r²SCAN's change to a fine one, and they aren't shifted to the measured gap. As a check of the size, r²SCAN's lowest structures were relaxed again in the large cell. There is no spin–orbit coupling, dispersion term or vibrational energy. Each run's spin is collinear and fixed. Open shells with no net spin were tried only on dangling bonds in a covalent crystal, or where some moments had turned over by themselves. Holes on separate anions were mostly tried only with parallel spins, so their net spin is undecided.", "known_error": "Against 60 measured levels of pairs, most of them in Si and none a deep one in an oxide, this method's HSE06 missed by 0.09 eV on average and by at most 0.42, so close levels or spins may be in the wrong order, and 14 of the 60 came out metastable or at or beyond a band's edge. Against 18 measured binding energies HSE06 missed by 0.21 eV on average and by at most 0.74, nearly always binding too strongly. Other functionals' values weren't checked against measurements. Levels in wide-gap oxides and nitrides are probably less sure, since they move with the share of exact exchange. The large cell moved about 95% of r²SCAN's levels and bindings by 0.09 eV or less, though it tends to move a layered host's further. Searching 61 defects again, with three times the random moves, found a lower state in HSE06 for 5 of them, by 0.2 to 0.5 eV, and at 7 of 183 stable charges.", "definitions": "The two parts are nearest neighbours of their kinds of site, and an interstitial lies beside its partner or on an atom beside it. A binding energy is the separate parts' energy less the pair's, so it's positive where they attract. At a fixed charge the parts share it in the cheapest way that their counted states allow, which may leave a hole (h⁺) or an electron (e⁻) to the crystal. At a given Fermi level each has its own stable charge, and electrons come and go at that level. A neutral defect is the lowest of its neutral state and its charged ones with their carriers given to the crystal, at the band's edge or self-trapped. Each charge has the lowest sites, shape and spin that were found for it, so a level may join states on unlike sites. Levels are thermodynamic. Stable charges, structures and unlabelled values are HSE06's. A level at or just beyond an edge is of a localised state, and may lie inside the real gap, above all where HSE06's is too narrow. Another functional's values are for the same charges, from its own valence band, and may lie outside its own gap. They're left out where no such state was obtained in it, or its lowest isn't counted. A state isn't counted if a carrier has over 30% of its weight spread on the far half of the atoms, so shallow, hydrogen-like levels are missing, and such a donor or acceptor shows as charged across the gap. Nor is one in which the host breaks down at an extreme charge, by joining its anions with more holes than the parts bring or by further atoms leaving their sites, though most that have a milder charge's shape do count, as do most pairs with v_O at +2. Such states weren't searched in full. A state's energy is its cell's less the perfect cell's, with its electrons exchanged at the valence band's top and no reservoir for its atoms. Its nearest atoms are in Å from its middle. An atom's moment is the spin in its share of the cell, which can be a neighbour's dangling bond's. A small v is a vacancy.", "notes_with_values_in_HSE06_unless_they_name_another_method": ["Some of these results are doubtful; see the notes after them."], "band_gap_eV": {"HSE06": 1.35, "r2SCAN": 0.96}, "binding_energies": {"at_fixed_charge": [{"reaction": "O_As(+1) + Te_As(+1) → O_As–Te_As(+2)", "binding_eV": {"HSE06": -0.14, "r2SCAN": -0.13, "r2SCAN_in_the_large_cell": -0.13}}, {"reaction": "O_As(-1) + Te_As(+1) → O_As–Te_As(0)", "binding_eV": {"HSE06": 0.86, "r2SCAN": 0.84, "r2SCAN_in_the_large_cell": 0.83}}], "by_fermi_level_in_HSE06": [{"fermi_level": "the valence band's top", "reaction": "O_As(+1) + Te_As(+1) → O_As–Te_As(+2)", "binding_eV": {"HSE06": -0.14}}, {"fermi_level": "mid-gap", "reaction": "O_As(+1) + Te_As(+1) + 2 e⁻ → O_As–Te_As(0)", "binding_eV": {"HSE06": 0.26}}, {"fermi_level": "the conduction band's bottom", "reaction": "O_As(-1) + Te_As(+1) → O_As–Te_As(0)", "binding_eV": {"HSE06": 0.86}}], "between_neutral_defects_in_HSE06": {"binding_eV": {"HSE06": 1.3}, "with_their_carriers_in_the_crystal": ["Te_As(+1)"]}, "further_apart_in_r2SCAN": {"charge": 2, "about": "Some pairings beyond nearest neighbours, on the nearest pair's kinds of site, each relaxed once at its spin, with no search. A negative energy means that it's bound more strongly.", "pairings": [{"sites_apart_Å": 5.67, "energy_above_the_nearest_pair_eV": {"r2SCAN": -0.01}}]}}, "stable_charges_in_HSE06": [2, 0], "charge_transition_levels": [{"transition": "(+2/0)", "above_valence_band_eV": {"HSE06": 0.48, "r2SCAN": 0.24, "r2SCAN_in_the_large_cell": 0.24}, "below_conduction_band_in_HSE06_eV": 0.87}], "levels_of_metastable_charges_between": [{"transition": "(+2/+1)", "above_valence_band_eV": {"HSE06": 0.82, "r2SCAN": 0.55}, "below_conduction_band_in_HSE06_eV": 0.52}, {"transition": "(+1/0)", "above_valence_band_eV": {"HSE06": 0.13, "r2SCAN": -0.06}, "below_conduction_band_in_HSE06_eV": 1.22}], "parts_alone": {"O_As": {"stable_charges_in_HSE06": [1, -1], "charge_transition_levels": [{"transition": "(+1/-1)", "above_valence_band_eV": {"HSE06": 0.97, "r2SCAN": 0.73, "r2SCAN_in_the_large_cell": 0.72}, "below_conduction_band_in_HSE06_eV": 0.38}], "levels_of_metastable_charges_between": [{"transition": "(+1/0)", "above_valence_band_eV": {"HSE06": 1.04, "r2SCAN": 0.76, "r2SCAN_in_the_large_cell": 0.76}, "below_conduction_band_in_HSE06_eV": 0.31}, {"transition": "(0/-1)", "above_valence_band_eV": {"HSE06": 0.9, "r2SCAN": 0.7, "r2SCAN_in_the_large_cell": 0.69}, "below_conduction_band_in_HSE06_eV": 0.44}]}, "Te_As": {"stable_charges_in_HSE06": [1], "charge_transition_levels": []}}, "states": [{"method": "HSE06, with r²SCAN's change to the finer mesh in its energy", "charge": 2, "stable_for_fermi_levels_eV": [0.0, 0.48], "net_spin_μB": 0, "structure": "One O lies 0.53 Å from a 4-fold site of As, with 3 Ga at 1.95 to 2.03 Å. One Te lies on a 4-fold site of As, with 4 Ga at 2.67 to 2.74 Å. Those two atoms are 3.96 Å apart.", "energy_eV": {"HSE06": 2164.415}, "of_which_Kumagai_Oba_correction_eV": 0.3, "nearest_atoms": ["O 1.54 -1.24 0.15", "Te -1.54 1.24 -0.15", "Ga 0.22 -0.33 1.26", "Ga 2.55 -2.68 1.15", "Ga 2.53 -0.21 -1.28", "Ga -0.10 2.87 -1.70", "Ga -3.19 -0.20 -1.68", "Ga -3.15 2.85 1.37"], "next_state_found": {"method": "HSE06, with r²SCAN's change to the finer mesh in its energy", "higher_by_eV": {"HSE06": 0.05}, "net_spin_μB": 0, "structure": "One O lies 0.45 Å from a 4-fold site of As, with 3 Ga at 1.97 to 2.03 Å. One Te lies on a 4-fold site of As, with 4 Ga at 2.67 to 2.70 Å. Those two atoms are 3.65 Å apart."}}, {"method": "HSE06, with r²SCAN's change to the finer mesh in its energy", "charge": 1, "stable_for_fermi_levels_eV": null, "net_spin_μB": 1, "structure": "One O lies 0.62 Å from a 4-fold site of As, with 3 Ga at 1.95 to 2.01 Å. One Te lies on a 4-fold site of As, with 4 Ga at 2.67 to 2.75 Å. Those two atoms are 4.00 Å apart. Its largest moments, in μB, are 0.39 on Ga.", "energy_eV": {"HSE06": 2165.24}, "of_which_Kumagai_Oba_correction_eV": 0.068}, {"method": "HSE06, with r²SCAN's change to the finer mesh in its energy", "charge": 0, "stable_for_fermi_levels_eV": [0.48, 1.35], "net_spin_μB": 0, "structure": "One Ga lies between the sites, with 1 O at 2.01 Å, 1 Ga at 2.52 Å and 2 As at 2.62 Å. One O lies 0.77 Å from a 4-fold site of As, with 3 Ga at 1.94 to 2.01 Å. One Te lies on a 4-fold site of As, with 3 Ga at 2.63 to 2.64 Å. A 4-fold site of Ga is empty, 1.35 Å from the Ga, 2.60 Å from the O and 2.28 Å from the Te.", "energy_eV": {"HSE06": 2165.368}, "of_which_Kumagai_Oba_correction_eV": 0, "nearest_atoms": ["Ga -0.76 0.76 0.80", "O -0.93 0.93 -1.20", "Te 1.50 -1.50 -0.47", "Ga -2.38 -0.08 -2.00", "Ga 0.08 2.38 -2.00", "As -1.24 -1.43 2.15", "As 1.43 1.24 2.15", "Ga -2.53 2.53 1.12", "Ga 0.16 -3.12 -2.05", "Ga 3.12 -0.16 -2.05", "Ga 3.10 -3.10 0.90", "As -1.18 -1.64 -3.45", "As 1.64 1.18 -3.45"], "next_state_found": {"method": "HSE06", "higher_by_eV": {"HSE06": 0.32}, "net_spin_μB": 0, "structure": "One Ga lies between the sites, with 1 O at 1.96 Å, 2 Ga at 2.55 to 3.22 Å, 1 As at 2.60 Å and 1 Te at 2.87 Å. One O lies 0.83 Å from a 4-fold site of As, with 3 Ga at 1.94 to 1.96 Å. One Te lies on a 4-fold site of As, with 4 Ga at 2.65 to 2.87 Å. A 4-fold site of Ga is empty, 1.40 Å from the Ga, 2.70 Å from the O and 2.29 Å from the Te."}}], "search": {"charges_tried": [-2, -1, 0, 1, 2, 3, 4], "r2SCAN_relaxations_in_the_small_cell": 340, "r2SCAN_relaxations_in_the_main_cell": 33, "HSE06_relaxations": 11}, "host_crystal": {"lattice": "relaxed in r²SCAN", "primitive_cell_Å": ["2.8335 -2.8335 0.0000", "-2.8335 0.0000 -2.8333", "2.8335 2.8335 0.0000"], "atoms_Å": ["Ga 0.0000 0.0000 0.0000", "As 1.4167 -1.4167 -1.4167"], "static_permittivity_in_r2SCAN_xx_yy_zz": [13.6, 13.6, 13.6], "supercells": {"small": {"atoms": 64, "nearest_image_Å": 11.3}, "main": {"atoms": 216, "nearest_image_Å": 17.0, "matrix": [[3, 6, 3], [3, 0, 3], [3, 0, -3]], "k_point": [0.23, -0.23, -0.25]}, "large": {"atoms": 440, "nearest_image_Å": 23.7}}}, "notes_on_the_results": {"notes_with_values_in_HSE06_unless_they_name_another_method": ["O_As–Te_As(0) has more of the host's atoms off their sites than at +2, so its further carriers may be held by the rearranged host as much as by the defect.", "O_As(-1) has more of the host's atoms off their sites than at +1, so its further carriers may be held by the rearranged host as much as by the defect."]}, "run_times": ["search of many r²SCAN relaxations, four at a time, in the small cell, 11 runs (64 atoms): 1,103 to 3,102 s each on 16 vCPUs (AMD EPYC).", "r²SCAN relaxation, in the main cell: 72 s on 32 vCPUs (AMD EPYC).", "r²SCAN relaxation, in the main cell, 34 runs: 7 to 19 s each on one H100.", "HSE06 band edges, in the primitive cell (2 atoms): 15 s on 32 vCPUs (AMD EPYC).", "r²SCAN band edges, in the primitive cell, 2 runs (2 atoms): 6 to 25 s each on 32 vCPUs (AMD EPYC).", "HSE06 relaxation, in the main cell, 12 runs: 16 to 60 s each on one H100.", "r²SCAN single point, in the main cell on 2×2×2 k-points: 273 s on 32 vCPUs (AMD EPYC).", "r²SCAN single point, in the main cell on 2×2×2 k-points, 18 runs: 10 to 22 s each on one H100.", "r²SCAN single point, in the main cell, 6 runs: 5 to 7 s each on one H100.", "r²SCAN relaxation, in the large cell, 3 runs: 14 to 18 s each on one H100."]}